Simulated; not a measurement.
{"formula": "Cu2AuSi", "space_group": "Pmmm", "property": "plasma frequency and Fermi velocity", "method": {"name": "r²SCAN", "program": "The DFT code and BoltzTraP2 26.3.1", "known_error": "In our tests on 28 metals, its plasma frequencies missed the measured ones by 13% in the median and were mostly too high, most of all in the magnets Fe and FeSn, at 1.7 and 2.6 times the measured."}, "notes": ["BoltzTraP2 interpolated the bands from 595 irreducible k-points. The sums over the Fermi surface are at 300 K, without spin–orbit coupling. The plasma frequency is Drude's, unscreened. All electrons are taken to have one mean free path λ, which isn't calculated. Correlations that make electrons heavier are left out."], "values": {"plasma_frequency_eV": 7.4, "rms_fermi_velocity_1e5_m_per_s": 9.67, "resistivity_times_mean_free_path_1e-16_ohm_m2": 9.06, "lowest_plasma_frequency_eV": 7.0, "highest_plasma_frequency_eV": 7.74, "resistivity_times_mean_free_path_along_best_axis_1e-16_ohm_m2": 8.29, "resistivity_times_mean_free_path_along_worst_axis_1e-16_ohm_m2": 10.3}, "structure": {"cell": {"a": 2.902, "b": 3.529, "c": 5.261}, "sites": [["Cu", "2q", 0, 0, 0.2698], ["Au", "1f", 0.5, 0.5, 0], ["Si", "1h", 0.5, 0.5, 0.5]], "relaxed_in": "r²SCAN", "starting_structure": "a calculated one from the Alexandria database"}, "ground_state": {"method": "r²SCAN", "program": "dft", "energy_above_hull_meV_per_atom": 98, "magnetic_order": "none"}, "notes_on_the_results": {"notes": ["The plasma frequency is 7.74 eV along b, 7.43 along a and 7.00 along c, with a root mean square of 7.40. On their own k-mesh, these sums have 0.30 states per eV and atom at the Fermi level.", "The resistivity times λ is 8.29 × 10⁻¹⁶ Ω m² along b, 8.82 along a and 10.3 along c, with a harmonic mean of 9.06.", "The remaining notes are on the crystal's structure and ground state.", "The crystal's relaxation began in space group P2/m with 4 atoms in the primitive cell, and ended within 0.03 Å of the higher symmetry of space group Pmmm."]}, "run_times": {"this_property": ["r²SCAN single point with band energies, 3 runs (4 atoms, 792 k-points): from 8 s (bands at 240 k-points) to 10 s (bands at 595 k-points) on 4 vCPUs (AMD EPYC), summing to 26 s.", "BoltzTraP2, band interpolation and Boltzmann transport, 2 runs (4 atoms, 4 bands): 5 s (240 irreducible k-points) and 9 s (595 irreducible k-points) on 4 vCPUs (AMD EPYC).", "Together these used 2.7 vCPU-minutes."]}}